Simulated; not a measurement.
{"material": "P4₂/nmc HfO₂(001), distorted by relaxation, on Fm-3m HfN(100)", "what": "A dielectric film's permittivity, and the inverse capacitance of its ideal interface, calculated in r²SCAN+rVV10", "check_against_measurements": "The interface capacitance from this method failed its check against measurements, so it is only an ideal, abrupt interface's and shouldn't be taken for a real device's. On six measured capacitors it did worse than guessing, being about 60 m²/F too low for two of amorphous Al₂O₃, for which sapphire stood in, and from 7 too low to 9 too high for the others. The permittivities were far better than guessing, but also missed the bars that were set beforehand: the static one through a few crystals with soft modes, and the electronic one narrowly.", "cell": {"method": "Both lattices are from r²SCAN+rVV10 in VASP, and the electrode is strained to fit the film. This is the pair's smallest fit, whose faces needn't be those that would grow. The learned potential PET-MAD, with D3's dispersion, relaxed 32 placings and chose the endings and how the two lie. r²SCAN+rVV10 in our DFT code then relaxed the stack to 0.01 eV/Å, within any symmetry that it nearly had, and with the electrode's last 3 Å held where that potential left it. The DFT runs have no spin. It wasn't searched for unstable modes, and nothing tests whether the two would react.", "film": {"bulk_lattice_lengths_A": [3.564, 3.564, 5.152], "atoms": 108, "thickness_between_outer_atoms_A": 22.8, "plane_at_the_interface_before_relaxing": "4 O"}, "electrode": {"bulk_lattice_lengths_A": [4.514, 4.514, 4.514], "atoms": 50, "thickness_between_outer_atoms_A": 9.4, "plane_at_the_interface_before_relaxing": "5 Hf and 5 N", "strain_in_the_plane": "−0.1% and −0.1%"}, "shortest_distance_across": "2.10 Å, from the electrode's Hf to the film's O"}, "warnings": ["Some of these results are doubtful; see the notes after them."], "definitions": "The permittivity is along the film's normal. For a film of thickness t, 1/C per area is t/(ε ε₀) plus this one interface's inverse capacitance, and a capacitor's other interface adds its own. t counts from where the film would begin if all its atoms had the density of its middle, and each Å by which that plane is moved into the film adds 11.29/ε m²/F. A negative value only means that the film acts thinner than t. The added oxide thickness is the same quantity in Å of SiO₂. The electrode's imperfect screening is included. A small part of that, the Fermi level's rise within its bands, was worked out from its levels outside the program. Here t counts from 1.26 Å above the electrode's highest atom. Our DFT code's own output counts t from the input's dielectric_boundary, midway between the two sides, and lacks that small part, so it prints another value.", "with_relaxed_ions": {"method": "r²SCAN+rVV10, on 4×4 k-points with 0.15 eV of Gaussian smearing. A charged sheet over the film draws in 3×10¹² holes per cm², and the values come from a straight line through the potential's change in the film. The ions relax in its field, at 0 K, with the film free along its normal and in shear but clamped in its plane. Constant forces cancel those that the first relaxation left. Electrons were tried first, with frozen ions, and gave no value.", "program": "Our DFT code (PAW, 500 eV)", "known_error": "The permittivity was a median of 4% from measurements at room temperature, on 39 crystals, but four of the five measured above 30 came out 18 to 110% too high. The inverse capacitance failed its check, and in trials on about 40 stacks a thicker film, a tighter relaxation or an electrode's finer k-mesh moved it by up to 0.8 m²/F, but for one that then fell into another structure.", "warnings": ["Some of these results are doubtful; see the notes after them."], "errors_from_the_lines_bend_and_any_leak_alone": {"permittivity": 0.2, "inverse_capacitance_m2_per_F": 0.08}, "static_permittivity": 18.6, "inverse_interface_capacitance_m2_per_F": -0.1, "added_oxide_thickness_A": 0.0, "notes_on_the_results": {"warnings": ["The gate stack's results may be inaccurate because the permittivity varies by 1.1% near the middle of the film. Use a thicker film of one material."]}}, "with_frozen_ions": {"method": "r²SCAN+rVV10, on 4×4 k-points with 0.15 eV of Gaussian smearing. A charged sheet over the film draws in 3×10¹² holes per cm², and the values come from a straight line through the potential's change in the film. The ions are frozen. Electrons were tried first, with frozen ions, and gave no value.", "program": "Our DFT code (PAW, 500 eV)", "known_error": "The permittivity was 5% too high on average, against 36 measured crystals. This inverse capacitance wasn't compared with measurements. A k-mesh twice as fine moved it by up to 0.3 m²/F on ten electrodes. VASP repeated it within 0.5 on five of the six stacks that had a value in both codes.", "errors_from_the_lines_bend_and_any_leak_alone": {"permittivity": 0.02, "inverse_capacitance_m2_per_F": 0.2}, "electronic_permittivity": 4.62, "inverse_interface_capacitance_m2_per_F": -1.3, "added_oxide_thickness_A": -0.4}, "bulk_crystal": {"method": "The dielectric response of the film's bulk crystal in r²SCAN+rVV10, along the film's normal, at 0 K and in a fixed cell", "program": "our DFT code", "known_error": "Against measurements, the electronic value was 5% too high on average (41 crystals). The static one was a median of 5% off (43), but up to 60% too high where a mode is soft, and over three times too high in rutile.", "warnings": ["Some of these results are doubtful; see the notes after them."], "pressure_at_this_lattice_GPa": 1.3, "static_permittivity": 16.9, "electronic_permittivity": 4.48, "notes_on_the_results": {"warnings": ["The static dielectric tensor may be off by 0.2% because a polar mode is soft. Rerun with .accuracy('high') and without any SCF tolerance, then compare the two tensors."]}}, "structure": {"about": "As relaxed above. The first 108 atoms are the film's.", "cell_in_the_plane_A": [[7.128, 0.0], [0.0, 7.128]], "symbols": "O Hf O O Hf O O Hf O O Hf O O Hf O O Hf O O Hf O O Hf O O Hf O O Hf O O Hf O O Hf O O Hf O O Hf O O Hf O O Hf O O Hf O O Hf O O Hf O O Hf O O Hf O O Hf O O Hf O O Hf O O Hf O O Hf O O Hf O O Hf O O Hf O O Hf O O Hf O O Hf O O Hf O O Hf O O Hf O O Hf O Hf N Hf N Hf N Hf N Hf N Hf N Hf N Hf N Hf N Hf N Hf N Hf N Hf N Hf N Hf N Hf N Hf N Hf N Hf N Hf N Hf N Hf N Hf N Hf N Hf N", "positions_A": "1.68 0.07 39.75; 1.79 1.84 38.84; 7.06 2.17 38.14; 1.68 0.47 37.03; 7.09 -0.03 36.12; 6.58 1.91 35.53; 1.20 0.14 34.36; 1.84 1.85 33.48; -0.13 2.40 32.93; 1.65 0.63 31.73; -0.05 -0.05 30.86; -0.63 1.93 30.32; 1.15 0.15 29.10; 1.85 1.85 28.24; -0.13 2.43 27.72; 1.65 0.65 26.48; -0.05 -0.05 25.62; -0.64 1.94 25.10; 1.15 0.17 23.85; 1.86 1.86 22.98; -0.11 2.42 22.47; 1.68 0.62 21.13; 7.00 7.06 20.56; 6.61 1.89 19.93; 1.72 6.81 17.43; 2.22 1.79 17.55; 0.19 2.42 17.27; 1.85 3.55 39.94; 1.79 5.30 39.01; 7.23 5.40 37.91; 1.89 3.65 37.36; 7.19 3.61 36.43; 7.03 5.24 35.15; 1.66 3.45 34.80; 1.74 5.29 33.80; 0.13 5.48 32.46; 1.92 3.71 32.22; 0.07 3.63 31.19; -0.13 5.22 29.82; 1.65 3.43 29.62; 1.73 5.29 28.58; 0.14 5.49 27.21; 1.92 3.71 27.01; 0.07 3.63 25.96; -0.13 5.23 24.61; 1.65 3.42 24.38; 1.73 5.30 23.36; 0.10 5.49 22.07; 1.95 3.78 21.76; 0.11 3.70 20.72; 0.26 5.42 19.52; 1.56 3.34 19.19; 0.97 4.87 17.67; 6.16 5.42 17.14; 5.41 -0.01 39.94; 5.35 1.73 39.01; 3.66 1.84 37.91; 5.45 0.08 37.36; 3.62 0.04 36.43; 3.46 1.67 35.14; 5.23 -0.12 34.80; 5.30 1.73 33.80; 3.70 1.92 32.46; 5.48 0.14 32.22; 3.63 0.06 31.19; 3.43 1.65 29.82; 5.21 -0.13 29.62; 5.30 1.73 28.58; 3.71 1.93 27.20; 5.50 0.15 27.01; 3.64 0.07 25.96; 3.43 1.65 24.58; 5.20 -0.13 24.41; 5.30 1.74 23.35; 3.71 1.94 21.96; 5.47 0.16 21.86; 3.68 0.11 20.70; 3.52 1.75 19.34; 5.29 7.01 19.22; 5.54 1.93 18.25; 4.22 0.82 17.15; 5.25 3.63 39.75; 5.36 5.40 38.84; 3.50 5.74 38.14; 5.25 4.04 37.03; 3.52 3.54 36.12; 3.02 5.47 35.53; 4.77 3.70 34.36; 5.40 5.41 33.48; 3.44 5.96 32.93; 5.21 4.19 31.73; 3.51 3.51 30.86; 2.94 5.49 30.32; 4.71 3.71 29.11; 5.41 5.41 28.24; 3.43 6.00 27.71; 5.21 4.21 26.49; 3.50 3.50 25.64; 2.94 5.50 25.08; 4.70 3.70 23.89; 5.37 5.39 23.04; 3.40 5.99 22.42; 5.21 4.23 21.26; 3.48 3.60 20.29; 3.18 5.57 19.57; 4.94 3.77 18.69; 4.29 5.70 17.74; 2.87 4.02 17.20; 3.08 3.88 6.20; 2.37 1.74 6.00; 2.36 1.74 8.36; 3.08 3.88 8.34; 3.07 3.88 10.60; 2.36 1.74 10.66; 2.36 1.74 12.97; 3.07 3.88 12.84; 3.11 3.89 15.10; 2.32 1.77 15.37; 4.50 1.03 6.20; 3.79 6.02 6.00; 3.79 6.02 8.36; 4.50 1.03 8.34; 4.49 1.03 10.60; 3.79 6.02 10.65; 3.79 6.02 12.94; 4.52 1.03 12.81; 4.52 1.00 15.06; 3.82 5.97 15.35; 0.23 2.46 6.20; 6.64 0.32 6.00; 6.64 0.32 8.36; 0.22 2.46 8.34; 0.23 2.46 10.59; 6.64 0.32 10.62; 6.64 0.32 12.87; 0.22 2.45 12.83; 0.15 2.45 15.09; 6.64 0.33 15.09; 1.65 6.73 6.20; 0.94 4.60 6.00; 0.94 4.59 8.36; 1.65 6.73 8.34; 1.66 6.73 10.60; 0.94 4.60 10.65; 0.95 4.60 12.94; 1.64 6.73 12.84; 1.65 6.76 15.13; 0.94 4.62 15.30; 5.93 5.31 6.20; 5.22 3.17 6.00; 5.21 3.17 8.36; 5.93 5.31 8.34; 5.93 5.30 10.59; 5.21 3.17 10.63; 5.20 3.17 12.90; 5.94 5.31 12.80; 5.95 5.31 15.05; 5.20 3.15 15.20"}, "notes_on_the_results": {"warnings": ["In the film's middle, bonds have changed by 0.33 Å rms and the spacing by +1.5%. So it is no longer quite the named crystal.", "At the interface, 1 O of the film's atoms lost at least half of their bonds within it."]}, "run_times": ["structure search with the learned potential PET-MAD and D3 (158 atoms): 305 s on 16 vCPUs (AMD EPYC).", "r²SCAN+rVV10 relaxation of the stack in our DFT code (158 atoms): 1,806 s on 32 vCPUs (AMD EPYC).", "r²SCAN+rVV10 gating of the stack with frozen ions in our DFT code, 2 runs (158 atoms): 936 to 989 s each on 32 vCPUs (AMD EPYC).", "r²SCAN+rVV10 gating of the stack with relaxed ions in our DFT code (158 atoms): 5,786 s on 60 vCPUs (Intel Xeon).", "r²SCAN+rVV10 dielectric response of the bulk crystal in our DFT code (6 atoms): 34 s on 16 vCPUs (AMD EPYC)."]}